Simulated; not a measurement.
{"formula": "BeGeAsP", "space_group": "Cc", "property": "surface energy and band edges", "of": {"face": "(0 0 1)", "terminations": ["half a plane of AsP, with BeGe at 1.33 Å beneath it as cut", "half a plane of AsP, with BeGe at 1.33 Å beneath it as cut"]}, "method": {"name": "r²SCAN on a slab, with HSE06 for the band edges that are marked so", "program": "dft", "known_error": "In our tests on ten faces, ionisation energies were on average 0.4 eV off in HSE06 and 0.8 in r²SCAN, and up to 1.1 and 1.7 too low (MgO), and seven faces' affinities 0.3 and 0.4 eV off on average, and up to 0.9 and 1.2; the surface energy is untested."}, "notes": ["The band edges are the crystal's own, and leave out the face's states in the gap, which either side may hold.", "The cut leaves half of one plane on each side, and a face that ends in a whole plane can have very different values.", "The slab's two sides end in the same planes, but their atoms may lie differently, so its energy and stress are their means, and any pair of numbers has one for each.", "The slab is bare and stoichiometric. A learned potential (PET-OMat) chose its cut and starting positions, from which r²SCAN relaxed it, with its middle held. A reconstruction may have been missed."], "structure": {"cell": {"a": 7.485, "b": 7.485, "c": 6.491, "beta": 125.17}, "sites": [["Be", "4a", 0, 0.1336, 0], ["Ge", "4a", 0.0134, 0.3802, 0.5], ["As", "4a", 0.1179, 0.1106, 0.7502], ["P", "4a", 0.1448, 0.3625, 0.2499]], "relaxed_in": "r²SCAN", "starting_structure": "a calculated one from the Open Quantum Materials Database", "slab": {"atoms": 64, "thickness_A": 21.2, "surface_cell": {"a": 5.29, "b": 10.59, "gamma": 90.0}}}, "values": {"mean_surface_energy_J_per_m2": 1.15, "ionisation_energy_eV": [5.44, 5.45], "electron_affinity_eV": [4.48, 4.48], "ionisation_energy_hse06_eV": [5.67, 5.67], "electron_affinity_hse06_eV": [4.28, 4.29], "empty_surface_states_below_conduction_bottom_eV": 0.46, "mean_tensile_surface_stress_averaged_over_directions_N_per_m": 1.0, "outer_atoms_move_out_from_slab_middle_A": [{"As": 0.06, "P": -0.01}, {"As": 0.07, "P": -0.01}]}, "ground_state": {"method": "r²SCAN", "program": "dft", "energy_above_hull_meV_per_atom": 3, "magnetic_order": "none"}, "notes_on_the_results": {"notes": ["Relaxing forms new As–P bonds of 2.40 Å.", "The cut breaks 3.6 Be–As (2.26 Å), 3.6 Be–P (2.17 to 2.18 Å), 3.6 Ge–As (2.42 Å) and 3.6 Ge–P (2.34 Å) bonds per nm², for the two new faces together.", "The remaining notes are on the crystal's structure and ground state.", "At its size, the gap in r²SCAN is typically 20 to 40% too narrow, by our tests, and can be under half the real one."]}, "run_times": {"this_property": ["The learned potential PET-OMat, first guess at the structure, which DFT may not use (8 atoms): 9 s on 4 vCPUs (Intel Xeon).", "The learned potential PET-OMat, screening and relaxations of candidate slabs, 3 runs (at most 128 atoms): from 49 s (1 face) to 2.8 min (14 faces) on 16 vCPUs, summing to 4.7 min.", "r²SCAN relaxation in a fixed cell, 2 runs (24 atoms, 16 k-points, cell with vacuum, 4 steps): 95 s to 1.7 min each on 4 vCPUs.", "r²SCAN single point, 4 runs: from 19 s (8 atoms, 225 k-points) to 97 s (24 atoms, 25 k-points, cell with vacuum) on 4 vCPUs, summing to 3.8 min.", "r²SCAN relaxation in a fixed cell, 9 runs (cell with vacuum): from 22 s (24 atoms, 20 k-points, 7 steps) to 1.9 min (80 atoms, 12 k-points, 8 steps) on 16 vCPUs (AMD EPYC), summing to 8.4 min.", "r²SCAN single point, 22 runs: from 12 s (24 atoms, 16 k-points, cell with vacuum) to 4.2 min (80 atoms, 54 k-points, cell with vacuum) on 16 vCPUs, summing to 20 min.", "r²SCAN single point, 4 runs: from 15 s (8 atoms, 252 k-points) to 20 s (8 atoms, 240 k-points) on 4 vCPUs (AMD EPYC), summing to 74 s.", "r²SCAN single point with band energies, 4 runs (cell with vacuum): from 52 s (40 atoms, 25 k-points, bands at 20 k-points) to 2.3 min (80 atoms, 15 k-points, bands at 17 k-points) on 16 vCPUs (AMD EPYC), summing to 5.7 min.", "r²SCAN single point with band energies, 2 runs (8 atoms, bands at 1 k-point): 9 s (5×5×5 k-mesh) and 11 s (128 k-points) on 4 vCPUs (AMD EPYC).", "HSE06 single point with band energies (8 atoms, 5×5×5 k-mesh, bands at 4 k-points): 21 s on 16 vCPUs (AMD EPYC).", "HSE06 single point, 5 runs (cell with vacuum): from 33 s (24 atoms, 9 k-points) to 2.9 min (24 atoms, 16 k-points) on 16 vCPUs, summing to 8.8 min.", "Together these used 13 vCPU-hours.", "These runs were for 6 cuts of its faces together."]}}